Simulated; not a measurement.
{"formula": "BaYCuSe3", "space_group": "Cmcm", "property": "point defect", "of": {"defect": "Mg on Cu's site"}, "method": {"name": "HSE06 supercell at one k-point, with the atoms held where r²SCAN+rVV10 left them after a search in PBEsol, and corrected for its size", "program": "VASP 6.6.1, with our DFT code for the band gap and the permittivities, and pydefect 0.10.1 for the correction"}, "notes": ["Charges from +1 to −1 were calculated, in a supercell of 60 atoms whose images lie 10.6 Å apart. There, at one mean-value k-point, away from Γ, VASP relaxed ten defect structures with PBEsol, and then, with r²SCAN+rVV10, the best at each charge that the defect held. A relaxation stops, often at its first step in the second functional, once it is predicted to gain under 4 meV more in the first or 8 meV in the second, and that gain is counted. One that runs out of steps may have up to 50 meV left. The size correction (after Kumagai and Oba) uses a static permittivity of 12.4 to 15.9 by axis.", "Only the nearest neighbours are listed, so longer bonds may be left out.", "A shallow level's depth isn't the hybrid's own, since the model takes its mass and permittivity from the study in r²SCAN.", "The remaining notes are on the crystal's structure and ground state.", "r²SCAN+rVV10 puts Cu's and Ag's filled d levels too high, so such a compound's gap is typically 0.6 to 1.1 eV too narrow, and can close."], "caution": "Some of these results are doubtful; see the notes after them.", "structure": {"cell": {"a": 4.148, "b": 13.908, "c": 10.591}, "sites": [["Ba", "4c", 0, 0.2538, 0.25], ["Y", "4a", 0, 0, 0], ["Cu", "4c", 0, 0.533, 0.25], ["Se", "4c", 0, 0.9321, 0.25], ["Se", "8f", 0, 0.3648, 0.5616]], "relaxed_in": "r²SCAN+rVV10", "starting_structure": "a calculated one from the Materials Project"}, "values": {"host_band_gap_eV": 1.78, "stable_charges": [1, 0], "further_charges_may_be_stable": true, "transition_levels": [{"charges": "+1/0", "above_valence_band_eV": 1.74, "below_conduction_band_eV": 0.04, "kind": "shallow donor"}]}, "ground_state": {"method": "r²SCAN+rVV10", "program": "our DFT code", "energy_above_hull_meV_per_atom": 0, "magnetic_order": "none"}, "notes_on_the_results": {"notes": ["VASP then ran HSE06 on two of the defect's structures and on the perfect cell, with the atoms held. Those are the states that were stable in r²SCAN or might become so, and the hybrid hasn't tested any other charge. The valence-band top is the perfect cell's highest level, moved by r²SCAN's step from its k-point to the true top, and the gap of 1.8 eV is HSE06's by our DFT code.", "As the Fermi level rises through the gap, the defect's charge goes from +1 to 0. (+1/0) is shallow: no deeper state of its electron was found, and a hydrogen-like model with a calculated band mass of 0.57 free-electron masses binds it by roughly 0.038 eV. No negative state was found to be stable in the gap.", "Counting from the valence-band top, the study from r²SCAN+rVV10's energies, in the same gap, has (+1/0) shallow, about 0.038 eV from the conduction-band bottom by a hydrogen-like model.", "At a charge of +1, it has 4 Se at 2.50 Å, where Cu had 4 Se at 2.45 to 2.50 Å.", "In HSE06 some of the charge is in a band at a charge of 0, so that state is left out.", "At a charge of −1 the extra electrons spread widely from each of the search's usual starting structures that settled in PBEsol, whose conduction band lies too low. So four distorted starting structures were relaxed again at a k-point where that band lies 0.48 eV higher. None gave a settled structure with those electrons localised in the gap. A DX centre isn't ruled out.", "These further numbers aren't settled. A state at a charge of 0 isn't counted, since some of the charge is in a band. If it is counted, then by HSE06's own states, at +1 and 0, (+1/0) lies 0.14 eV inside the conduction band. The energy of so spread an electron depends on the cell. At its one k-point, the perfect crystal's lowest empty level lies 0.36 eV above the conduction-band bottom, and the electron gains up to 0.09 eV by exchange with itself."], "on_the_method": {"known_error": "Twenty donors' levels were 0.13 eV from measured ones on average, but the eight deeper than 0.1 eV were 0.3 off and the worst 1.2."}}, "run_times": {"this_property": ["Our DFT code, r²SCAN single point, 2 runs (12 atoms): 16 s (144 k-points) and 19 s (48 k-points) on 4 vCPUs (AMD EPYC).", "Our DFT code, r²SCAN single point with band energies, 2 runs (12 atoms, 48 k-points): 17 s (bands at 8 k-points) and 29 s (bands at 52 k-points) on 4 vCPUs (AMD EPYC).", "Our DFT code, HSE06 single point with band energies (12 atoms, 81 k-points, bands at 2 k-points): 4.0 min on 16 vCPUs (AMD EPYC).", "Our DFT code, r²SCAN single point with band energies (12 atoms, 96 k-points, bands at 4 k-points): 18 s on 4 vCPUs (AMD EPYC).", "Our DFT code, r²SCAN DFPT Γ-point phonons, permittivity and Born charges with their ground state (12 atoms, 96 k-points, further k-points of its own for the field's response): 79 s on 16 vCPUs (AMD EPYC).", "pydefect, finite-size charge corrections, 10 runs: 2 to 3 s each on 4 vCPUs (AMD EPYC), summing to 28 s.", "Its runs, timed or not, include those on the perfect crystal, and the semilocal search for the defect's structures."]}}